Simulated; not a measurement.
{"formula": "Hf3Ni4Bi2Sb2", "space_group": "I-42m", "property": "band gap under pressure", "method": {"name": "r²SCAN, from cells of slightly less and more volume with the shape and atoms relaxed, at 0 K", "program": "dft", "known_error": "In our tests of r²SCAN on nine mostly stiff crystals without moments, the gap's dE/d ln V was on average 1.0 eV from the measured one and its dE/dP 7 meV per GPa, though a soft crystal's error per GPa can be many times that."}, "notes": ["The slopes leave out spin–orbit coupling, which can change them."], "caution": "Some of these results are doubtful; see the notes after them.", "values": {"gap_slope_with_pressure_meV_per_GPa": -0.8, "gap_slope_with_log_volume_eV": 0.09, "least_direct_gap_slope_with_log_volume_eV": -0.12, "hydrostatic_bulk_modulus_GPa": 115}, "structure": {"cell": {"a": 6.129, "c": 11.95}, "sites": [["Hf", "2a", 0, 0, 0], ["Hf", "4d", 0, 0.5, 0.25], ["Ni", "8i", 0.2359, 0.2359, 0.1261], ["Bi", "4e", 0, 0, 0.2689], ["Sb", "4c", 0, 0.5, 0]], "relaxed_in": "r²SCAN", "starting_structure": "a calculated one from the Open Quantum Materials Database"}, "ground_state": {"method": "r²SCAN", "program": "dft", "energy_above_hull_meV_per_atom": 11, "band_gap_eV": 0.68, "band_gap_with_spin_orbit_eV": 0.64, "magnetic_order": "none"}, "notes_on_the_results": {"notes": ["With 2% less and more volume (steps of 0.02 in ln V), and the shape and atoms relaxed, the pressure changes by +2.41 and −2.20 GPa, which is a bulk modulus of 115 GPa. Each 1% of volume changes a by 0.33% and c by 0.34%.", "The r²SCAN gap changes by −2 meV when squeezed and by +1 meV when stretched, so dE/d ln V is 0.09 eV and dE/dP is −0.8 meV per GPa.", "The least direct gap changes by +2 meV when squeezed and by −3 meV when stretched, so its dE/d ln V is −0.12 eV and its dE/dP is 1.1 meV per GPa.", "A slope of under 1 eV in the volume is within the method's error, so even its sign is unsure.", "The remaining notes are on the crystal's structure and ground state.", "Without spin–orbit coupling, a narrow gap in r²SCAN of a compound of Sb, Te, Hg or Tl can be too wide as well as too narrow."]}, "run_times": {"this_property": ["r²SCAN relaxation in a fixed cell, 5 runs (11 atoms, 200 k-points): from 8 s (1 step) to 37 s (4 steps) on 16 vCPUs, summing to 87 s.", "r²SCAN single point with band energies, 3 runs (11 atoms, 5×5×5 k-mesh): from 39 s (bands at 33 k-points) to 42 s (bands at 39 k-points) on 4 vCPUs (Intel Xeon), summing to 2.0 min.", "Together these used 31 vCPU-minutes."]}}